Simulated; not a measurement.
{"formula": "Sr2Ga2Si", "space_group": "C2/m", "property": "orbital make-up of the electronic states", "method": {"name": "r²SCAN, with Löwdin's projections of the states", "program": "our DFT code", "known_error": "In our tests on 61 crystals, our DFT code and VASP agreed within 0.05 eV on a centre and 1 point on a share nine times in ten, but another choice of orbitals often changes a share by 10 to 60% of itself, and typically moves a centre by 0.1 eV, or by 0.3 for an early metal's d and 0.7 for a metal's p."}, "notes": ["Our DFT code projects the states on free atoms' orbitals, made orthogonal by Löwdin's method, and our own script averages over energy, so counts and shares are approximate.", "A shell's centre is the mean energy of the middle 80% of its filled states, over all its element's atoms, and its marks are the means around their 10% and 90% points. Its count includes its share of the bonds, so a formally empty shell has one too.", "Energies are from the Fermi level, and states are counted down to −17 eV. A shell may have gaps between its marks, so its centre is a mean and needn't be a level. Weight in a distant band can pull a mark far out, and the centre too.", "Densities of states are of both spins, and are converged to about 5%, except beside narrow peaks and in dips. Those at the Fermi level are averaged over about 0.1 eV, so beside a steep edge they take in its tail.", "The rest of the states lies in shells that aren't named, such as most elements' outer s, or in no orbital, as between the atoms. Most metals' empty p shells aren't projected on, so their neighbours' counts and shares take in part of that weight.", "The empty d shell of Sr is projected on for the shares, and not for the counts.", "The d shell of Sr is wide enough to take in part of the neighbours' states, so its weight at the Fermi level can be too high."], "structure": {"cell": {"a": 12.054, "b": 4.187, "c": 11.382, "beta": 112.38}, "sites": [["Sr", "4i", 0.1032, 0, 0.3985], ["Sr", "4i", 0.2895, 0, 0.8578], ["Ga", "4i", 0.029, 0, 0.9093], ["Ga", "4i", 0.38, 0, 0.3773], ["Si", "4i", 0.4336, 0, 0.1842]], "relaxed_in": "r²SCAN", "starting_structure": "a calculated one from the Alexandria database"}, "values": {"filled_shells": {"Ga 4s": {"electrons_per_atom": 1.3, "centre_eV": -6.45, "lower_mark_eV": -9.4, "upper_mark_eV": -3.0}, "Ga 4p": {"electrons_per_atom": 2.7, "centre_eV": -2.26, "lower_mark_eV": -6.7, "upper_mark_eV": -0.5}, "Si 3p": {"electrons_per_atom": 3.3, "centre_eV": -2.86, "lower_mark_eV": -6.6, "upper_mark_eV": -1.1}}, "states_at_the_fermi_level_per_eV_per_atom": 0.3, "mean_states_per_eV_per_atom_in_ranges_from_the_fermi_level": {"−1.5 to 0 eV": 0.41, "−0.3 to 0 eV": 0.28, "0 to 0.3 eV": 0.36, "0 to 1.5 eV": 0.5}, "shares_at_the_fermi_level_percent": {"Sr 4d": 43, "Ga 4p": 40, "Si 3p": 9, "Ga 4s": 2, "the rest": 6}, "states_at_the_fermi_level_per_eV_per_atom_of_its_element": {"Sr 4d": 0.32, "Ga 4s": 0.017, "Ga 4p": 0.3, "Si 3p": 0.14}}, "ground_state": {"method": "r²SCAN", "program": "our DFT code", "energy_above_hull_meV_per_atom": 58, "magnetic_order": "none"}, "notes_on_the_results": {"notes": ["Within 1.5 eV of the Fermi level the density of states, per eV and atom and averaged over about 0.1 eV, is highest (0.61) at +0.80 eV. Within 1.5 eV of the Fermi level it is lowest (0.28) at −0.10 eV."]}, "run_times": {"this_property": ["Our DFT code, r²SCAN single point with density of states, 2 runs (10 atoms, 9×9×9 k-mesh, 17×17×17 k-mesh for the density of states): 80 s to 2.3 min each on 16 vCPUs (AMD EPYC).", "Of these, the runs added for the analysis of the shells (methods run: r²SCAN) used 37 vCPU-minutes.", "Of these, the runs added for the analysis of the Fermi level (methods run: r²SCAN) used 21 vCPU-minutes.", "A calculation may also rest on runs that weren't added for it."]}}